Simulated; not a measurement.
{"formula": "MgS2O7", "space_group": "P-1", "property": "phonon spectrum", "method": {"name": "harmonic phonons by finite displacements in r²SCAN", "program": "The DFT code for the forces and phonopy 4.13 for the interpolation, with our own scripts for the force constants and sums", "known_error": "In our tests of r²SCAN on insulators without moments, the highest optical frequency at Γ, without any longitudinal shift, was typically 1.3% from the measured one (91 crystals) and the entropy at 298 K 1.2% (62), with nine in ten within about 6 and 4%, but one soft polar mode was 30% too low."}, "notes": ["The force constants are from frozen waves at 8 distinct wavevectors, on a superlattice that is at least 9 Å across.", "The LO–TO splitting is from Born charges and ε∞ found by perturbation theory with r²SCAN.", "The optical frequencies at Γ are without the shift of the longitudinal modes.", "The sums over the modes are given whether or not the crystal survives to each temperature, and leave out anharmonicity and thermal expansion.", "An instability between the calculated wavevectors could be missed, as could a weak one to a uniform strain.", "The Debye temperature is that of a Debye spectrum with the same mean frequency, and can lie far from the usual one, which rests on the sound waves.", "The dispersion's lines are in the reciprocal axes of the conventional cell, and run from Γ up to the wave that doubles the primitive cell. A point with * is interpolated, which is least sure for the lowest branches, and can make a real mode imaginary. At ζ = 0 the longitudinal modes have their shift for that direction. On a superlattice under 10 Å across, a low mode with * can be off by half or more, as one was in our test of HfVGe. Here the interpolation may well make the lowest modes too soft.", "Wavevectors q are in the reciprocal axes of the conventional cell.", "The remaining notes are on the crystal's structure and ground state.", "The gap in r²SCAN is typically 20 to 30% too narrow, by our tests."], "caution": "Some of these results are doubtful; see the notes after them.", "values": {"has_imaginary_modes": false, "highest_frequency_cm-1": 1382, "optical_frequencies_at_gamma_cm-1": [60, 72, 107, 108, 123, 132, 143, 154, 164, 167, 174, 197, 204, 219, 267, 271, 272, 295, 310, 329, 331, 347, 349, 352, 370, 380, 410, 460, 461, 509, 514, 552, 554, 561, 565, 572, 593, 594, 608, 657, 662, 743, 745, 767, 769, 1084, 1087, 1138, 1152, 1258, 1263, 1277, 1278, 1281, 1300, 1307, 1375], "highest_longitudinal_frequency_at_gamma_cm-1": 1382, "frequencies_at_zone_boundary_cm-1": {"q = (0, 1/2, 1/2)": [39, 57, 63, 75, 99, 105, 110, 121, 133, 137, 150, 162, 162, 172, 192, 218, 230, 255, 266, 267, 294, 304, 331, 334, 343, 344, 357, 373, 377, 422, 459, 462, 510, 515, 557, 557, 560, 570, 584, 602, 604, 622, 655, 668, 746, 765, 779, 793, 1089, 1090, 1140, 1151, 1257, 1270, 1275, 1285, 1297, 1316, 1333, 1365], "q = (0, 1/2, 0)": [49, 71, 72, 85, 95, 103, 111, 120, 132, 145, 149, 164, 170, 170, 180, 187, 230, 254, 273, 291, 297, 312, 319, 324, 332, 345, 373, 374, 390, 416, 460, 462, 508, 513, 553, 560, 563, 566, 589, 600, 602, 626, 660, 661, 745, 759, 766, 834, 1086, 1098, 1136, 1152, 1257, 1266, 1272, 1283, 1295, 1297, 1350, 1359], "q = (0, 0, 1/2)": [49, 57, 64, 75, 78, 86, 107, 112, 117, 144, 157, 163, 171, 172, 191, 194, 231, 241, 276, 291, 304, 322, 324, 330, 340, 344, 370, 373, 408, 418, 460, 467, 511, 514, 554, 555, 558, 562, 576, 593, 597, 608, 658, 660, 747, 747, 769, 772, 1085, 1087, 1143, 1151, 1259, 1266, 1279, 1282, 1284, 1301, 1373, 1374], "q = (1/2, 1/2, 1/2)": [65, 76, 95, 95, 114, 115, 120, 135, 145, 147, 151, 160, 166, 178, 183, 202, 231, 254, 278, 287, 290, 316, 323, 331, 334, 345, 349, 365, 382, 402, 456, 457, 508, 516, 549, 556, 564, 566, 581, 582, 609, 610, 657, 664, 738, 753, 760, 771, 1084, 1085, 1138, 1142, 1268, 1279, 1284, 1294, 1295, 1311, 1356, 1370], "q = (1/2, 0, 0)": [68, 71, 89, 104, 109, 116, 121, 138, 142, 150, 162, 165, 174, 178, 187, 193, 238, 242, 277, 290, 293, 310, 324, 331, 331, 345, 346, 359, 392, 406, 454, 456, 508, 515, 548, 558, 569, 570, 593, 599, 602, 610, 655, 660, 743, 752, 759, 777, 1084, 1084, 1138, 1142, 1272, 1275, 1291, 1299, 1307, 1308, 1351, 1358], "q = (1/2, 0, 1/2)": [68, 74, 78, 97, 104, 114, 129, 132, 142, 150, 156, 170, 175, 175, 191, 202, 223, 259, 273, 282, 294, 314, 320, 324, 335, 344, 354, 369, 378, 417, 452, 458, 502, 518, 546, 562, 565, 576, 587, 598, 603, 610, 656, 660, 746, 751, 754, 778, 1082, 1087, 1140, 1141, 1263, 1287, 1291, 1292, 1304, 1318, 1346, 1361], "q = (1/2, 1/2, 0)": [75, 77, 92, 97, 109, 115, 123, 128, 135, 141, 153, 157, 164, 173, 194, 217, 228, 260, 266, 274, 303, 308, 320, 332, 334, 346, 361, 368, 387, 410, 452, 461, 502, 516, 547, 558, 560, 571, 575, 588, 602, 614, 657, 664, 735, 757, 762, 767, 1082, 1087, 1136, 1143, 1263, 1278, 1283, 1295, 1300, 1321, 1336, 1380]}, "dispersion_cm-1": {"(ζ, 0, 0)": {"ζ = 0": [0, 0, 0, 60, 72, 107, 108, 123, 132, 143, 155, 164, 167, 174, 197, 204, 223, 267, 272, 272, 308, 314, 331, 333, 348, 349, 369, 377, 380, 427, 460, 461, 512, 514, 552, 554, 561, 572, 573, 594, 606, 614, 657, 664, 743, 746, 767, 797, 1084, 1091, 1137, 1151, 1258, 1263, 1277, 1279, 1290, 1307, 1360, 1375], "ζ = 1/4*": [48, 53, 82, 89, 92, 104, 112, 117, 134, 145, 160, 164, 174, 181, 189, 199, 230, 256, 275, 288, 296, 310, 329, 333, 337, 342, 361, 370, 381, 418, 456, 459, 509, 514, 550, 556, 565, 571, 586, 603, 604, 609, 658, 660, 744, 749, 762, 787, 1084, 1088, 1136, 1148, 1267, 1272, 1280, 1288, 1301, 1307, 1358, 1364], "ζ = 1/2": [68, 71, 89, 104, 109, 116, 121, 138, 142, 150, 162, 165, 174, 178, 187, 193, 238, 242, 277, 290, 293, 310, 324, 331, 331, 345, 346, 359, 392, 406, 454, 456, 508, 515, 548, 558, 569, 570, 593, 599, 602, 610, 655, 660, 743, 752, 759, 777, 1084, 1084, 1138, 1142, 1272, 1275, 1291, 1299, 1307, 1308, 1351, 1358]}, "(0, ζ, 0)": {"ζ = 0": [0, 0, 0, 60, 72, 107, 108, 123, 132, 143, 155, 165, 167, 175, 197, 204, 219, 267, 272, 274, 299, 317, 331, 340, 347, 349, 357, 369, 386, 429, 460, 461, 511, 514, 552, 554, 562, 572, 572, 594, 600, 630, 657, 664, 743, 751, 767, 835, 1084, 1098, 1138, 1151, 1258, 1263, 1278, 1279, 1285, 1300, 1340, 1375], "ζ = 1/4*": [32, 43, 61, 68, 87, 105, 105, 127, 131, 143, 154, 163, 165, 175, 189, 194, 226, 259, 272, 287, 296, 314, 327, 333, 336, 345, 367, 372, 387, 423, 460, 462, 509, 514, 552, 556, 565, 568, 582, 597, 600, 628, 659, 662, 743, 756, 767, 835, 1085, 1098, 1137, 1152, 1258, 1265, 1273, 1284, 1288, 1300, 1343, 1369], "ζ = 1/2": [49, 71, 72, 85, 95, 103, 111, 120, 132, 145, 149, 164, 170, 170, 180, 187, 230, 254, 273, 291, 297, 312, 319, 324, 332, 345, 373, 374, 390, 416, 460, 462, 508, 513, 553, 560, 563, 566, 589, 600, 602, 626, 660, 661, 745, 759, 766, 834, 1086, 1098, 1136, 1152, 1257, 1266, 1272, 1283, 1295, 1297, 1350, 1359]}, "(0, 0, ζ)": {"ζ = 0": [0, 0, 0, 60, 72, 107, 108, 124, 132, 143, 155, 165, 167, 176, 197, 204, 219, 267, 272, 273, 298, 319, 329, 331, 349, 350, 354, 369, 409, 420, 460, 469, 512, 514, 552, 554, 562, 567, 572, 593, 594, 610, 657, 662, 743, 749, 767, 779, 1084, 1088, 1143, 1151, 1258, 1263, 1278, 1279, 1287, 1304, 1372, 1375], "ζ = 1/4*": [29, 40, 46, 66, 74, 94, 110, 117, 128, 144, 157, 165, 169, 173, 194, 199, 224, 255, 271, 288, 297, 321, 328, 330, 341, 347, 364, 371, 408, 419, 460, 468, 511, 514, 553, 554, 561, 563, 575, 592, 596, 609, 657, 661, 744, 749, 768, 776, 1084, 1088, 1143, 1151, 1258, 1265, 1277, 1281, 1286, 1303, 1372, 1375], "ζ = 1/2": [49, 57, 64, 75, 78, 86, 107, 112, 117, 144, 157, 163, 171, 172, 191, 194, 231, 241, 276, 291, 304, 322, 324, 330, 340, 344, 370, 373, 408, 418, 460, 467, 511, 514, 554, 555, 558, 562, 576, 593, 597, 608, 658, 660, 747, 747, 769, 772, 1085, 1087, 1143, 1151, 1259, 1266, 1279, 1282, 1284, 1301, 1373, 1374]}}, "density_of_states": {"bin_width_cm-1": 100, "percent_of_modes": [8, 18, 9, 14, 5, 13, 7, 6, 0, 0, 3, 3, 8, 6]}, "mean_frequency_cm-1": 540, "mean_frequency_by_element_cm-1": {"Mg": 312, "S": 686, "O": 531}, "debye_temperature_of_the_mean_frequency_K": 1036, "widest_gap_cm-1": 234, "branch_groups": [{"branches": 30, "range_cm-1": [0, 432], "kinetic_energy_percent": {"O": 68, "Mg": 19, "S": 14}}, {"branches": 2, "range_cm-1": [452, 469], "kinetic_energy_percent": {"O": 96}}, {"branches": 2, "range_cm-1": [502, 518], "kinetic_energy_percent": {"O": 86, "S": 13}}, {"branches": 8, "range_cm-1": [546, 632], "kinetic_energy_percent": {"O": 72, "S": 25}}, {"branches": 2, "range_cm-1": [655, 668], "kinetic_energy_percent": {"O": 69, "S": 29}}, {"branches": 4, "range_cm-1": [735, 848], "kinetic_energy_percent": {"O": 70, "S": 29}}, {"branches": 2, "range_cm-1": [1082, 1101], "kinetic_energy_percent": {"O": 96}}, {"branches": 2, "range_cm-1": [1136, 1152], "kinetic_energy_percent": {"O": 86, "S": 14}}, {"branches": 6, "range_cm-1": [1257, 1321], "kinetic_energy_percent": {"O": 56, "S": 44}}, {"branches": 2, "range_cm-1": [1330, 1382], "kinetic_energy_percent": {"O": 56, "S": 44}}], "zero_point_energy_meV_per_atom": 100.4, "vibrational_free_energy_meV_per_atom": {"50 K": 100, "100 K": 99, "200 K": 91, "298 K": 77, "600 K": 5, "1000 K": -140}, "vibrational_entropy_J_per_K_mol_atoms": {"50 K": 1.3, "100 K": 4.4, "200 K": 10.6, "298 K": 16.1, "600 K": 29.0, "1000 K": 40.3}, "isochoric_heat_capacity_J_per_K_mol_atoms": {"50 K": 2.7, "100 K": 6.4, "200 K": 12.0, "298 K": 15.5, "600 K": 20.9, "1000 K": 23.2}, "isochoric_specific_heat_at_298_K_J_per_g_K": 0.774, "mean_on_site_force_constant_N_per_m": {"Mg": 159, "S": 1298, "O": 410}, "rms_displacement_along_one_axis_at_298_K_Å": null, "rms_displacement_along_one_axis_at_0_K_Å": null, "rms_displacement_by_axis_at_298_K_Å": null}, "structure": {"cell": {"a": 4.912, "b": 6.978, "c": 8.241, "alpha": 92.39, "beta": 94.72, "gamma": 105.92}, "sites": [["Mg", "1a", 0, 0, 0], ["Mg", "1h", 0.5, 0.5, 0.5], ["S", "2i", 0.0032, 0.6427, 0.2661], ["S", "2i", 0.3689, 0.7506, 0.811], ["O", "2i", 0.0885, 0.8072, 0.1643], ["O", "2i", 0.1597, 0.3208, 0.6034], ["O", "2i", 0.159, 0.8596, 0.8199], ["O", "2i", 0.2175, 0.5245, 0.8624], ["O", "2i", 0.2308, 0.5571, 0.3155], ["O", "2i", 0.3969, 0.1894, 0.0633], ["O", "2i", 0.4464, 0.7294, 0.6469]], "relaxed_in": "r²SCAN", "starting_structure": "a calculated one from the Materials Project"}, "ground_state": {"method": "r²SCAN", "program": "dft", "energy_above_hull_meV_per_atom": 0, "magnetic_order": "none"}, "notes_on_the_results": {"notes": ["No mode is imaginary at the wavevectors that were calculated. Between them the interpolation dips to 3i cm⁻¹ in a few modes, which is probably its own error.", "The zone's boundary is listed only where a wave doubles the cell. The softest mode there has 58% of its kinetic energy on O, 24% on S and 18% on Mg.", "The displacements are unsettled and may be far off, and the sums at 50 to 200 K are less sure than the rest, since they rest on the longest waves, which the interpolation makes too soft."]}, "run_times": {"this_property": ["r²SCAN single point, 67 runs (20 atoms, 48 k-points): 16 to 32 s each on 4 vCPUs (AMD EPYC), summing to 26 min.", "r²SCAN single point, 219 runs (40 atoms, 24 k-points): 9 to 35 s each on 16 vCPUs, summing to 57 min.", "r²SCAN DFPT permittivity and Born charges with their ground state (20 atoms, 40 k-points, further k-points of its own for the field's response): 28 s on 16 vCPUs (Intel Xeon).", "phonopy, phonon spectrum and thermal properties from given force constants (20 atoms): 28 s on 4 vCPUs (Intel Xeon).", "phonopy, phonon density of states from given force constants (20 atoms): 9 s on 4 vCPUs (Intel Xeon).", "phonopy, phonon dispersion from given force constants (20 atoms): 1 s on 4 vCPUs (Intel Xeon).", "Together these used 17 vCPU-hours."]}}